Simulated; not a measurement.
{"formula": "Si", "space_group": "Cmcm", "property": "point defect", "of": {"defect": "B on Si's site", "site": ["Si", "8f", 0, 0.0287, 0.0906]}, "method": {"name": "r²SCAN supercell at one k-point, searched from several starting structures in PBEsol, corrected for its size, and set against HSE06's band edges", "program": "VASP 6.6.1, with our DFT code for the band edges and the permittivity, and pydefect 0.10.1 for the correction", "known_error": "Twenty-four acceptors' levels were 0.26 eV from measured ones on average, and mostly too deep; formation energies were 0.5 eV off for Schottky and Frenkel pairs, nearly all in halides, and a like calculation of neutral oxygen vacancies was 0.8 eV off."}, "notes": ["Only the nearest neighbours are listed, so longer bonds may be left out."], "caution": "Some of these results are doubtful; see the notes after them.", "values": {"host_band_gap_eV": 1.03, "stable_charges": [0, -1], "transition_levels": [{"charges": "0/-1", "above_valence_band_eV": 0.03, "below_conduction_band_eV": 1.0, "kind": "shallow acceptor"}], "formation_energy_with_fermi_level_at_valence_band_top_eV": {"0": 1.34, "-1": 1.38}, "formation_energy_with_fermi_level_in_mid_gap_eV": 0.86, "growth_for_these_energies": {"favours_the_defect": "most", "chemical_potentials_from_elements_at_0_K_eV": {"B": -0.09, "Si": 0.11}, "in_equilibrium_with": ["solid SiB₃ from the Materials Project"]}}, "measured": ["Measured on Si (Fd-3m): defect level above the valence band 44.4 meV (for B, acceptor).", "Measured on Si (Fd-3m): defect level above the valence band 0.045 eV (for B, acceptor, -/0).", "Measured on Si (diamond, Fd-3m): defect level above the valence band 0.045 eV (for B, acceptor).", "Measured on Si (Fd-3m): defect level above the valence band 0.0439 eV (for B, acceptor)."], "structure": {"cell": {"a": 3.83, "b": 10.719, "c": 12.685}, "sites": [["Si", "8f", 0, 0.0287, 0.0906], ["Si", "8f", 0, 0.2427, 0.0549], ["Si", "8f", 0, 0.4287, 0.1573]], "relaxed_in": "r²SCAN", "starting_structure": "a calculated one from the Materials Project"}, "ground_state": {"method": "r²SCAN", "program": "our DFT code", "energy_above_hull_meV_per_atom": 110, "magnetic_order": "none"}, "notes_on_the_results": {"notes": ["Charges from +1 to −1 were calculated, in a supercell of 60 atoms whose images lie 10.7 Å apart. There, at one mean-value k-point, away from Γ, VASP relaxed eight defect structures with PBEsol, and then, with r²SCAN, the best at each charge that the defect held. A relaxation stops, often at its first step in the second functional, once it is predicted to gain under 4 meV more in the first or 8 meV in the second, and that gain is counted. One that runs out of steps may have up to 50 meV left. The size correction (after Kumagai and Oba) uses a static permittivity of 10.4 to 12.9 by axis. Of three sites it is on the one that is lowest at a charge of −1, by 0.03 and 0.11 eV in PBEsol. Its other charges were started only there, and on another site its levels may differ.", "Aligned by the mean electrostatic potential, HSE06's valence-band top lies 0.24 eV below r²SCAN's, and its conduction-band bottom 0.08 eV above r²SCAN's, whose gap is 0.71 eV with the supercell's settings. Unless it is said below, a deep level stays put while those edges move, so its depth changes by that edge's shift.", "The level (0/−1) is shallow: no deeper state of its hole was found by a search that began in PBEsol, and a hydrogen-like model with a calculated band mass of 0.31 free-electron masses binds it by roughly 0.032 eV.", "At a charge of −1, it has 4 Si at 2.08 Å, where Si had 4 Si at 2.34 to 2.38 Å.", "This form of Si lies 0.11 eV per atom above the element's lowest. Its atoms come from and go to the crystal itself, so that is their chemical potential, in any competing compound too.", "With the Fermi level at the valence-band top, the formation energy is 2.50 eV at a charge of +1. By these runs that charge is never stable, and in a larger cell the defect may not keep it.", "The remaining notes are on the crystal's structure and ground state.", "Another structure of this formula, a measured one (COD 4104917) in space group Fd-3m, lies 110 meV per atom below the crystal.", "At its size, the gap in r²SCAN is typically 20 to 40% too narrow, by our tests, and can be under half the real one."]}, "run_times": {"this_property": ["Our DFT code, r²SCAN single point (12 atoms, 40 k-points): 6 s on 4 vCPUs (AMD EPYC).", "Our DFT code, HSE06 single point with band energies (12 atoms, 96 k-points, bands at 2 k-points): 2.2 min on 16 vCPUs (AMD EPYC).", "Our DFT code, r²SCAN single point with band energies (12 atoms, 96 k-points, bands at 4 k-points): 9 s on 4 vCPUs (AMD EPYC).", "Our DFT code, r²SCAN DFPT Γ-point phonons, permittivity and Born charges with their ground state (12 atoms, 180 k-points, 640-point k-mesh for the density and further k-points of its own for the field's response): 2.1 min on 16 vCPUs (AMD EPYC).", "pydefect, finite-size charge corrections, 8 runs: 2 to 3 s each on 4 vCPUs (Intel Xeon), summing to 17 s.", "Its runs, timed or not, include those on the perfect crystal, and any on an element, but not those behind its hull of competing phases."]}}